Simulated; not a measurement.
{"formula": "Sr3Mg4In2", "space_group": "C2/m", "property": "optical response and colour of a metal", "method": {"name": "r²SCAN", "program": "dft", "known_error": "In our tests on 21 metals, its reflectance near 633 nm missed the measured one by 4 percentage points in the median, but by 19 to 28 in copper, TiN and AuAl₂, and in an earlier test by 38 in VN."}, "notes": ["The spectrum is that of independent particles, without local fields or spin–orbit coupling. The free electrons' damping isn't calculated, but taken as 0.1 eV. The transitions between bands are smeared by 0.1 eV, and their lifetimes, which would smooth peaks and dips, are left out.", "A reflectance is a flat surface's at normal incidence, and the colour is that of its mirror reflection in daylight. They and ε are means over polarisations. The film is free-standing and has that mean ε, and the sunlight is AM1.5G. The sphere is far smaller than the wavelength, and a value for a range is a mean over photon energy. The dip is the lowest clear local minimum from 390 to 750 nm, and its place is only rough.", "The lowest plasmon is taken as the first energy at which ε₁ rises through zero with an ε₂ under 2, or under 5 if that zero is sharp. The strongest peak of energy loss can lie far higher. Over 8 eV ε₁ often grazes zero, so the plasmon can be many eV wide, and another zero could have counted. Its energy hasn't been tested against measurement."], "structure": {"cell": {"a": 12.056, "b": 5.212, "c": 9.93, "beta": 115.34}, "sites": [["Sr", "2a", 0, 0, 0], ["Sr", "4i", 0.3345, 0, 0.3362], ["Mg", "4i", 0.0656, 0, 0.3927], ["Mg", "4i", 0.2951, 0, 0.9545], ["In", "4i", 0.3934, 0, 0.7264]], "relaxed_in": "r²SCAN", "starting_structure": "a calculated one from the Alexandria database"}, "values": {"unscreened_plasma_energy_of_free_electrons_eV": 3.09, "least_unscreened_plasma_energy_over_polarisations_eV": 2.58, "polarisation_of_plasmon_and_onset": "in the direction in which the crystal conducts best", "lowest_plasmon_eV": 10.32, "interband_onset_eV": null, "reflectance_percent": {"450 nm": 47, "550 nm": 53, "633 nm": 64, "650 nm": 66}, "permittivity_at_633_nm": {"ε1": -8.1, "ε2": 9.6}, "dip_in_reflectance": {"wavelength_nm": 480, "reflectance_percent": 46}, "interband_ε2": {"0.5 eV": 62, "0.75 eV": 64, "1 eV": 44, "1.25 eV": 26, "1.5 eV": 20, "2 eV": 9.1, "3 eV": 11, "5 eV": 2.4}, "plasmonic_quality_−ε1/ε2_at_633_nm": 0.84, "colour_CIELAB": {"L*": 79, "a*": 7, "b*": 7, "C*": 10}, "sunlight_absorbed_by_an_opaque_piece_percent": 36, "daylight_through_a_10_nm_film_percent": 44, "width_of_hyperbolic_range_eV": 0.0, "absorption_of_a_small_sphere_in_water_um2_per_um3": {"400 to 700 nm": 27, "700 to 1350 nm": 5.2}, "mean_interband_ε2_from_800_to_2500_nm": 42}, "ground_state": {"method": "r²SCAN", "program": "dft", "energy_above_hull_meV_per_atom": 62, "magnetic_order": "none"}, "notes_on_the_results": {"notes": ["The free electrons' plasma energy is 3.09 eV (3.5 at 39° from c, 3.1 along b and 2.6 at 14° from a). The plasmon is given for light polarised in the direction in which the crystal conducts best. With the transitions between bands, the lowest plasmon lies at 10.32 eV, where that polarisation's ε₁ rises through zero and ε₂, with the free electrons' part, is 0.22.", "Up to 8 eV, the mean ε₂ of the transitions between bands has a local peak of 11 at 2.9 eV. For light polarised in the direction in which the crystal conducts best, the ε₂ of the transitions between bands is already over 1 at 0.3 eV, the lowest energy that is looked at, so no onset is given. A clear window, in which it stays under 1 just above the plasmon, is looked for only where the plasmon lies under 5 eV.", "At 633 nm, depending on the polarisation, the reflectance runs from 62 to 68%, a contrast of 7 points by the unrounded values.", "The absorption of a small sphere of it in water has no strong, clear peak between 0.5 and 5 eV, but rises to 172 μm² per μm³ by 5 eV. The sphere's plasmon needs ε₁ near −3.5 and a small ε₂.", "From 0.3 eV, the lowest energy that is looked at, to 0.82 eV, ε₁ is negative for one polarisation and positive for another, and that is the widest of several such stretches. But to count as hyperbolic it has to be larger in size than ε₂ in both, and no such range is 0.05 eV wide. Within that stretch it comes nearest at 0.39 eV, where ε is −45 + 89i nearly perpendicular to the ab plane and 30 + 57i at 10° from a."]}, "run_times": {"this_property": ["r²SCAN single point with independent-particle optics (9 atoms, 240 k-points, 140 bands, k·p interpolation between the k-points): 41 s on 16 vCPUs (AMD EPYC)."]}}